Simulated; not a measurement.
{"material": "amorphous SiO₂/largely crystalline HfO₂ with an oxide layer of 50% In and 50% U", "family": "dipole layers between amorphous silica and largely crystalline hafnia", "design": {"dopant": "U", "codopant": "In", "share": 50}, "added_cations_1e14_per_cm2": {"In": 3.63, "U": 3.63}, "method": "Learned potentials made this structure. NEP89 quenched the two films, and PET-MAD relaxed them, and then, with every mass set to 25 u, melted the middle of the stack at 5000 K, held it at 3200 K for 4.5 ps, cooled it to 1400 K in 9 ps and then to 100 K, and relaxed it. r²SCAN at 500 eV (PAW, Γ point, dipole correction) then relaxed it for up to 12 steps, towards 0.12 eV/Å. Atoms tagged 0 stayed where the potentials put them, and those tagged 2 moved as one body. The undoped stacks' and crystalline oxides' values were calculated beforehand in the DFT code, with the same PAW files. A threshold shift is the vacuum step of a blank, which is the same stack with a layer of HfO₂, less this stack's.", "check_against_measurements": "This method missed its check: for six elements, differences between mean shifts were 0.32 V off, where 0.25 was allowed and predicting no change gives 0.44. That supports a large change's direction, and not its size. The other quantities are unchecked. No measured shift was compared for In. No measured shift was compared for U.", "limits": "There is no silicon channel, gate metal or fixed charge, and the layer was put at the interface by hand. The potentials have no explicit long-range electrostatics. PET-MAD's energies favour large dipoles more than r²SCAN's do, so it probably exaggerates differences between layers. The slab's free faces can set its gap. The melt's height is fixed by an assumed volume for each oxide, which the added thickness mostly repeats.", "note": "This is one small glass. Its step scatters from glass to glass by 0.6 to 1.2 V, depending on the layer, so only the mean of many is a prediction. A state's shares are as the DFT code divides it among the atoms, and another division would give other shares.", "zero_of_the_shifts": "The blank only adds HfO₂ to HfO₂, which should shift nothing, yet its vacuum step lies 0.26 ± 0.05 V from that of the stack with no layer, for an unknown cause. So the zero of these shifts is unsure by about that much, and those from the blank were mostly more negative than the measured ones. This layer's mean shift is negative from the blank and positive from the stack with no layer, so the calculation doesn't show which way it moves a threshold.", "threshold_shift_of_all_cells_V": {"mean": -0.14, "standard_error": 0.062, "cells": 125, "mean_from_the_stack_with_no_layer": 0.115}, "r2SCAN": {"vacuum_step_hafnia_less_silica_eV": -1.016, "slab_gap_eV": 1.676, "highest_filled_state_shares": {"O": 0.93, "Si": 0.0, "Hf": 0.05, "U": 0.02, "In": 0.0}, "lowest_empty_state_shares": {"O": 0.1, "Si": 0.0, "Hf": 0.0, "U": 0.9, "In": 0.0}, "threshold_shift_V": 0.009, "largest_force_left_eV_per_angstrom": 0.12, "dopants": {"In": {"effective_coordination_number": 4.25, "oxygen_bond_angstrom": 2.096, "share_of_its_oxygens_on_Si": 0.5, "share_of_its_oxygens_on_Hf": 0.25}, "U": {"effective_coordination_number": 4.48, "oxygen_bond_angstrom": 2.003, "share_of_its_oxygens_on_Si": 0.22, "share_of_its_oxygens_on_Hf": 0.39}}, "Si_O_Si_bridges": 42, "oxygens_on_one_Si": 12, "O_O_bonds": 0}, "structure_from_the_learned_potentials": {"cell_angstrom": [10.5, 10.5, 30.0], "elements": "O Si O Si O O O O O O Si O Si O O O O Si O Si O O O Si O O Si O O O O Si Si Si O O Si O Si O O O O O O O Si Si Si O Si O Si Si O Si O O O O Si O Si Si O O O O O O Si O O Hf O O Hf Hf Hf Hf O Hf O O Hf O Hf Hf Hf Hf O Hf O O O Hf O O Hf Hf O O O O O O O O O O O Hf Hf O O O O O Hf O Hf Hf O Hf Hf O O O Hf O O O O O O O Hf O O O O O O O U In O O O In In O O O O O O O O O O O In O O U U O O U", "tags": "01110011101001001010010001100110000011100011000111010000011110111111101121121222211212222111122112211222212212121121222121121112222112111112121111111111111111111111111111", "positions_angstrom": [[3.092, 1.121, 7.779], [0.638, 7.257, 12.248], [5.088, 6.172, 10.149], [7.097, 10.368, 10.798], [2.183, 6.984, 5.988], [3.866, 6.94, 8.028], [1.873, 2.446, 9.525], [10.436, 6.757, 10.862], [1.371, 4.002, 14.418], [9.058, 6.115, 8.697], [1.716, 10.207, 11.546], [5.565, 9.463, 7.621], [1.804, 0.98, 8.745], [0.391, 4.562, 9.447], [3.583, 2.873, 5.965], [0.832, 9.074, 6.626], [9.271, 2.256, 10.731], [8.568, 6.41, 7.187], [1.849, 10.354, 9.904], [7.041, 9.083, 8.182], [3.903, 4.361, 8.262], [1.527, 7.534, 15.475], [1.005, 6.893, 8.3], [4.42, 4.039, 6.748], [9.868, 6.897, 6.297], [8.992, 1.354, 16.287], [8.011, 2.997, 13.806], [9.535, 0.22, 5.618], [8.294, 2.97, 8.248], [10.185, 7.372, 13.55], [7.22, 5.686, 16.696], [8.001, 0.454, 6.151], [0.483, 0.132, 6.353], [3.167, 1.306, 6.174], [6.786, 10.088, 5.413], [8.024, 4.979, 6.564], [8.694, 6.163, 17.321], [6.087, 5.426, 12.71], [7.075, 4.308, 12.074], [7.524, 7.674, 7.429], [7.779, 2.079, 5.972], [0.487, 0.898, 7.8], [7.149, 9.094, 9.773], [8.486, 4.323, 12.922], [7.997, 10.326, 7.68], [5.934, 3.531, 6.955], [3.774, 6.914, 6.384], [7.961, 2.608, 9.815], [1.65, 3.889, 10.185], [1.324, 8.665, 11.875], [7.532, 3.424, 6.896], [5.731, 0.474, 14.334], [3.947, 5.738, 9.135], [5.308, 9.598, 6.024], [4.627, 8.132, 5.672], [0.841, 7.464, 6.776], [4.285, 0.281, 5.606], [6.985, 1.303, 9.98], [4.221, 2.995, 15.649], [8.506, 10.417, 11.614], [9.479, 1.169, 11.955], [4.343, 5.45, 5.92], [0.01, 6.131, 9.367], [1.952, 4.514, 13.043], [7.234, 3.931, 10.514], [10.017, 9.322, 15.293], [1.405, 3.671, 11.771], [2.739, 5.197, 10.178], [7.242, 8.756, 16.94], [1.712, 0.873, 5.542], [10.468, 7.769, 15.133], [3.263, 0.47, 15.131], [3.962, 3.212, 22.58], [1.539, 4.811, 19.369], [5.585, 10.201, 18.874], [9.162, 8.458, 24.535], [9.358, 10.1, 20.539], [10.459, 3.207, 24.163], [2.548, 8.46, 23.062], [5.211, 3.208, 24.164], [6.682, 10.208, 22.772], [4.153, 10.186, 20.446], [5.342, 1.498, 20.681], [9.211, 6.707, 22.577], [6.779, 1.35, 19.258], [9.162, 1.46, 24.534], [10.459, 6.707, 24.162], [10.46, 10.207, 24.164], [7.796, 1.458, 23.059], [6.823, 8.54, 19.104], [3.072, 3.349, 19.19], [4.558, 3.437, 20.454], [4.495, 5.986, 15.553], [9.211, 10.206, 22.577], [3.913, 8.46, 24.538], [7.444, 3.577, 17.363], [2.819, 5.145, 20.94], [3.912, 4.964, 24.539], [2.546, 4.961, 23.063], [4.236, 6.737, 20.419], [5.512, 7.253, 18.194], [1.103, 4.958, 24.585], [3.912, 1.461, 24.537], [9.162, 4.959, 24.535], [1.434, 6.71, 22.774], [0.074, 4.967, 20.837], [9.212, 3.208, 22.576], [6.356, 8.457, 24.583], [2.809, 8.39, 20.961], [6.684, 3.207, 22.774], [8.202, 1.446, 20.947], [5.21, 10.207, 24.164], [1.946, 1.52, 19.037], [1.128, 1.477, 17.043], [6.355, 1.457, 24.586], [5.394, 5.206, 20.562], [1.433, 3.208, 22.776], [1.434, 10.21, 22.775], [7.797, 4.958, 23.059], [8.177, 10.19, 18.898], [2.546, 1.459, 23.063], [9.445, 6.621, 20.45], [8.023, 8.421, 20.874], [7.796, 8.458, 23.06], [1.563, 8.321, 19.317], [9.532, 6.846, 16.13], [0.572, 3.01, 19.497], [3.962, 10.209, 22.579], [5.21, 6.707, 24.163], [6.682, 6.707, 22.772], [3.962, 6.711, 22.579], [8.116, 4.968, 20.862], [5.355, 8.421, 20.605], [1.104, 8.458, 24.587], [2.939, 6.813, 18.732], [2.738, 1.269, 20.926], [9.281, 3.37, 20.428], [9.136, 4.696, 17.848], [8.455, 2.498, 18.716], [1.104, 1.457, 24.587], [0.063, 8.45, 20.67], [6.355, 4.957, 24.585], [1.764, 6.125, 12.662], [7.445, 3.371, 15.268], [4.728, 0.871, 16.276], [5.194, 4.226, 14.388], [3.904, 8.021, 12.739], [2.726, 9.982, 18.999], [3.659, 1.447, 17.787], [2.672, 6.334, 16.588], [2.103, 2.986, 16.031], [0.462, 6.58, 19.007], [0.377, 9.047, 17.715], [6.048, 3.307, 18.869], [3.602, 4.478, 13.014], [4.576, 9.067, 16.034], [6.534, 2.94, 12.947], [8.386, 7.074, 18.665], [1.799, 4.636, 17.26], [0.502, 0.683, 12.034], [6.469, 1.55, 17.114], [6.145, 8.099, 14.259], [4.229, 6.175, 11.967], [3.08, 0.072, 12.325], [0.193, 0.457, 19.407], [5.915, 7.531, 16.161], [4.678, 9.615, 13.453], [5.867, 10.069, 11.764], [9.001, 1.792, 13.407], [9.915, 0.025, 17.044]]}, "structure_after_r2SCAN": {"cell_angstrom": [10.5, 10.5, 30.0], "elements": "O Si O Si O O O O O O Si O Si O O O O Si O Si O O O Si O O Si O O O O Si Si Si O O Si O Si O O O O O O O Si Si Si O Si O Si Si O Si O O O O Si O Si Si O O O O O O Si O O Hf O O Hf Hf Hf Hf O Hf O O Hf O Hf Hf Hf Hf O Hf O O O Hf O O Hf Hf O O O O O O O O O O O Hf Hf O O O O O Hf O Hf Hf O Hf Hf O O O Hf O O O O O O O Hf O O O O O O O U In O O O In In O O O O O O O O O O O In O O U U O O U", "tags": "01110011101001001010010001100110000011100011000111010000011110111111101121121222211212222111122112211222212212121121222121121112222112111112121111111111111111111111111111", "positions_angstrom": [[3.092, 1.121, 7.779], [0.737, 7.253, 12.184], [5.102, 6.175, 10.13], [7.111, 10.393, 10.789], [2.183, 6.984, 5.988], [3.866, 6.94, 8.028], [1.866, 2.443, 9.51], [10.461, 6.748, 10.849], [1.484, 3.995, 14.378], [9.058, 6.115, 8.697], [1.8, 10.175, 11.511], [5.565, 9.463, 7.621], [1.804, 0.98, 8.745], [0.389, 4.552, 9.45], [3.583, 2.873, 5.965], [0.832, 9.074, 6.626], [9.322, 2.222, 10.666], [8.568, 6.41, 7.187], [1.943, 10.35, 9.882], [7.041, 9.083, 8.182], [3.903, 4.361, 8.262], [1.784, 7.719, 15.288], [1.005, 6.893, 8.3], [4.42, 4.039, 6.748], [9.868, 6.897, 6.297], [9.364, 1.56, 16.075], [8.218, 3.103, 13.696], [9.535, 0.22, 5.618], [8.294, 2.97, 8.248], [10.319, 7.484, 13.488], [7.55, 5.833, 16.57], [8.001, 0.454, 6.151], [0.483, 0.132, 6.353], [3.167, 1.306, 6.174], [6.786, 10.088, 5.413], [8.024, 4.979, 6.564], [9.001, 6.331, 17.22], [6.213, 5.498, 12.624], [7.202, 4.386, 11.986], [7.524, 7.674, 7.429], [7.779, 2.079, 5.972], [0.487, 0.898, 7.8], [7.144, 9.113, 9.775], [8.652, 4.41, 12.762], [7.997, 10.326, 7.68], [5.934, 3.531, 6.955], [3.774, 6.914, 6.384], [7.989, 2.603, 9.799], [1.664, 3.887, 10.17], [1.483, 8.607, 11.751], [7.532, 3.424, 6.896], [5.857, 0.591, 14.31], [3.947, 5.738, 9.135], [5.308, 9.598, 6.024], [4.627, 8.132, 5.672], [0.841, 7.464, 6.776], [4.285, 0.281, 5.606], [6.985, 1.326, 9.989], [4.531, 3.123, 15.633], [8.507, 10.434, 11.62], [9.544, 1.15, 11.896], [4.343, 5.45, 5.92], [0.015, 6.12, 9.358], [2.061, 4.511, 13.002], [7.292, 3.962, 10.442], [10.27, 9.516, 15.158], [1.487, 3.647, 11.761], [2.735, 5.204, 10.154], [7.424, 8.968, 16.723], [1.712, 0.873, 5.542], [10.713, 7.952, 15.018], [3.452, 0.716, 15.28], [4.311, 3.417, 22.424], [1.843, 5.026, 19.215], [5.895, 10.404, 18.672], [9.511, 8.663, 24.379], [9.658, 10.285, 20.395], [10.808, 3.412, 24.007], [2.897, 8.665, 22.906], [5.56, 3.413, 24.009], [7.032, 10.413, 22.617], [4.484, 10.376, 20.286], [5.681, 1.674, 20.526], [9.56, 6.912, 22.421], [7.118, 1.535, 19.109], [9.511, 1.665, 24.379], [10.808, 6.912, 24.007], [10.809, 10.412, 24.008], [8.145, 1.663, 22.903], [7.125, 8.728, 18.908], [3.377, 3.579, 19.061], [4.892, 3.618, 20.296], [4.777, 6.119, 15.432], [9.56, 10.411, 22.422], [4.262, 8.666, 24.382], [7.773, 3.744, 17.226], [3.116, 5.383, 20.783], [4.262, 5.169, 24.383], [2.896, 5.166, 22.907], [4.528, 6.921, 20.28], [5.801, 7.438, 17.964], [1.452, 5.163, 24.429], [4.262, 1.666, 24.382], [9.512, 5.164, 24.38], [1.783, 6.915, 22.618], [0.385, 5.178, 20.668], [9.562, 3.413, 22.421], [6.705, 8.662, 24.427], [3.133, 8.605, 20.804], [7.033, 3.412, 22.618], [8.53, 1.638, 20.78], [5.559, 10.412, 24.008], [2.258, 1.728, 18.951], [1.416, 1.647, 16.978], [6.704, 1.662, 24.43], [5.7, 5.403, 20.383], [1.783, 3.413, 22.62], [1.783, 10.415, 22.619], [8.146, 5.163, 22.904], [8.508, 10.36, 18.701], [2.895, 1.664, 22.908], [9.755, 6.826, 20.299], [8.324, 8.631, 20.702], [8.145, 8.663, 22.904], [1.859, 8.557, 19.184], [9.819, 7.052, 16.053], [0.886, 3.21, 19.358], [4.311, 10.414, 22.424], [5.559, 6.912, 24.007], [7.032, 6.912, 22.617], [4.312, 6.916, 22.423], [8.433, 5.166, 20.702], [5.673, 8.606, 20.39], [1.454, 8.663, 24.431], [3.238, 7.049, 18.574], [3.092, 1.475, 20.782], [9.595, 3.578, 20.269], [9.458, 4.888, 17.782], [8.801, 2.645, 18.533], [1.454, 1.662, 24.431], [0.37, 8.643, 20.533], [6.704, 5.162, 24.429], [1.846, 6.114, 12.614], [7.724, 3.538, 15.155], [5.031, 0.989, 16.286], [5.407, 4.317, 14.3], [3.998, 8.019, 12.858], [3.064, 10.187, 18.836], [4.036, 1.688, 17.774], [2.946, 6.581, 16.457], [2.429, 3.139, 15.96], [0.762, 6.806, 18.848], [0.705, 9.265, 17.551], [6.393, 3.484, 18.738], [3.714, 4.501, 12.993], [4.701, 9.073, 15.692], [6.711, 3.021, 12.891], [8.657, 7.276, 18.52], [2.11, 4.85, 17.109], [0.542, 0.6, 11.97], [6.807, 1.732, 16.97], [6.396, 8.233, 14.065], [4.3, 6.228, 11.966], [3.118, 0.057, 12.362], [0.552, 0.613, 19.329], [6.207, 7.634, 15.963], [4.767, 9.669, 13.475], [5.864, 10.12, 11.756], [9.158, 1.86, 13.324], [10.237, 0.241, 16.895]]}, "run_times": ["melt and quench of 2 cells with the learned potential PET-MAD, 64 runs (170 atoms): 2,720 to 5,560 s each on 4 vCPUs (AMD EPYC, Intel Xeon).", "r²SCAN relaxation, 128 runs (170 atoms): 458 to 3,159 s each on 16 vCPUs (AMD EPYC, Intel Xeon).", "HSE06 single point, 4 runs (170 atoms): 828 to 1,350 s each on 16 vCPUs (AMD EPYC, Intel Xeon)."]}